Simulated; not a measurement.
{"formula": "GeS2", "space_group": "Fdd2", "property": "surface energy and band edges", "of": {"face": "(1 1 1)", "terminations": ["S, with Ge at 0.42 Å and S at 1.42 Å beneath it as cut", "S, with S at 0.25 Å and 2 S at 0.77 Å beneath it as cut"]}, "method": {"name": "r²SCAN+rVV10 on a slab, with HSE06 for the band edges that are marked so", "program": "dft", "known_error": "In our tests on ten faces, ionisation energies were on average 0.4 eV off in HSE06 and 0.8 in r²SCAN, and up to 1.1 and 1.7 too low (MgO), and seven faces' affinities 0.3 and 0.4 eV off on average, and up to 0.9 and 1.2; the surface energy is untested."}, "notes": ["The band edges are the crystal's own, and leave out the face's states in the gap, which either side may hold.", "The cut breaks 2.5 Ge–S (2.22 Å) bonds per nm², for the two new faces together.", "The slab's two sides differ, so its energy and stress are their means, and any pair of numbers is in the order of the terminations.", "The slab is bare and stoichiometric. A learned potential (PET-OMat) chose its cut and starting positions, from which r²SCAN+rVV10 relaxed it, with its middle held. A reconstruction may have been missed.", "The remaining notes are on the crystal's structure and ground state.", "The gap in r²SCAN+rVV10 is typically 20 to 30% too narrow, by our tests."], "caution": "Some of these results are doubtful; see the notes after them.", "values": {"mean_surface_energy_J_per_m2": 0.27, "ionisation_energy_eV": [6.74, 6.47], "electron_affinity_eV": [4.01, 3.75], "ionisation_energy_hse06_eV": [7.19, 6.96], "electron_affinity_hse06_eV": [3.66, 3.43], "filled_surface_states_above_valence_top_eV": 0.33, "mean_tensile_surface_stress_averaged_over_directions_N_per_m": 0.2, "outer_atoms_move_out_from_slab_middle_A": [{"S": -0.12}, {"S": -0.23}]}, "structure": {"cell": {"a": 11.762, "b": 22.525, "c": 6.885}, "sites": [["Ge", "8a", 0, 0, 0], ["Ge", "16b", 0.1243, 0.1124, 0.2664], ["S", "16b", 0.0497, 0.4258, 0.3032], ["S", "16b", 0.0595, 0.3716, 0.8174], ["S", "16b", 0.0907, 0.2712, 0.4115]], "relaxed_in": "r²SCAN+rVV10", "starting_structure": "a calculated one from the Materials Project", "slab": {"atoms": 54, "thickness_A": 17.2, "surface_cell": {"a": 6.81, "b": 11.78, "gamma": 98.5}}}, "ground_state": {"method": "r²SCAN+rVV10", "program": "dft", "energy_above_hull_meV_per_atom": 6, "magnetic_order": "none"}, "notes_on_the_results": {"notes": ["Relaxing forms new S–S bonds of 2.06 Å.", "It moves Ge atoms by up to 1.4 Å, so the values are of a face that has rearranged, and may no longer end as it was cut.", "The remaining notes are on the crystal's structure and ground state.", "The crystal's relaxation began in space group P1 with 18 atoms in the primitive cell, and ended within 0.03 Å of the higher symmetry of space group Fdd2.", "The crystal lies 6 meV per atom above another structure of this formula, a measured one (COD 1528803) in space group I-42d."]}, "run_times": {"this_property": ["The learned potential PET-OMat, first guess at the structure, which DFT may not use (18 atoms): 10 s on 4 vCPUs (AMD EPYC).", "The learned potential PET-OMat, screening and relaxations of candidate slabs, 4 runs (at most 128 atoms): from 73 s (1 face) to 9.4 min (13 faces) on 16 vCPUs (AMD EPYC), summing to 16 min.", "r²SCAN+rVV10 single point, 28 runs: from 7 s (18 atoms, 30 k-points) to 9.9 min (108 atoms, 25 k-points, cell with vacuum) on 16 vCPUs (Intel Xeon), summing to 59 min.", "r²SCAN+rVV10 relaxation in a fixed cell, 6 runs (cell with vacuum): from 61 s (54 atoms, 6 k-points, 8 steps) to 4.8 min (108 atoms, 6 k-points, 10 steps) on 16 vCPUs (Intel Xeon), summing to 16 min.", "r²SCAN+rVV10 single point with band energies, 4 runs: from 9 s (18 atoms, 24 k-points, bands at 1 k-point) to 4.5 min (108 atoms, 6 k-points, bands at 17 k-points, cell with vacuum) on 16 vCPUs (Intel Xeon), summing to 11 min.", "r²SCAN+rVV10 single point with band energies (18 atoms, 18 k-points, bands at 1 k-point): 31 s on 4 vCPUs (Intel Xeon).", "HSE06 single point with band energies (18 atoms, 24 k-points, bands at 4 k-points): 48 s on 32 vCPUs (Intel Xeon).", "HSE06 single point, 2 runs (4 k-points, cell with vacuum): 64 s (36 atoms) and 6.5 min (72 atoms) on 16 vCPUs (Intel Xeon).", "Together these used 30 vCPU-hours.", "These runs were for 5 cuts of its faces together."]}}